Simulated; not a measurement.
{"formula": "In2GeS4", "space_group": "Pnma", "property": "point defect", "of": {"defect": "S vacancy", "site": ["S", "4c", 0.3803, 0.25, 0.4741]}, "method": {"name": "HSE06 supercell at one k-point, with the atoms held where r²SCAN left them after a search in PBEsol, and corrected for its size", "program": "VASP 6.6.1, with our DFT code for the band gap and the permittivities, and pydefect 0.10.1 for the correction", "known_error": "Seven anion vacancies' levels were 0.5 eV from measured ones on average."}, "notes": ["Only the nearest neighbours are listed, so longer bonds may be left out."], "caution": "Some of these results are doubtful; see the notes after them.", "values": {"host_band_gap_eV": 1.29, "stable_charges": [2, 0], "further_charges_may_be_stable": true, "transition_levels": [{"charges": "+2/0", "above_valence_band_eV": 0.91, "below_conduction_band_eV": 0.38}]}, "structure": {"cell": {"a": 12.707, "b": 3.891, "c": 12.839}, "sites": [["In", "4c", 0.0711, 0.25, 0.0955], ["In", "4c", 0.1247, 0.25, 0.6371], ["Ge", "4c", 0.3189, 0.25, 0.8662], ["S", "4c", 0.0889, 0.25, 0.4478], ["S", "4c", 0.265, 0.25, 0.1877], ["S", "4c", 0.3803, 0.25, 0.4741], ["S", "4c", 0.4673, 0.25, 0.7421]], "relaxed_in": "r²SCAN", "starting_structure": "a guess, made by putting other elements into another crystal's structure, and relaxing or resizing it with learned potentials"}, "ground_state": {"method": "r²SCAN", "program": "our DFT code", "energy_above_hull_meV_per_atom": 43, "magnetic_order": "none"}, "notes_on_the_results": {"notes": ["Charges from +2 to 0 were calculated, in a supercell of 84 atoms whose images lie 11.7 Å apart. There, at one mean-value k-point, away from Γ, VASP relaxed ten defect structures with PBEsol, and then, with r²SCAN, the best at each charge that the defect held. A relaxation stops, often at its first step in the second functional, once it is predicted to gain under 4 meV more in the first or 8 meV in the second, and that gain is counted. One that runs out of steps may have up to 50 meV left. The size correction (after Kumagai and Oba) uses a static permittivity of 13 to 21 by axis. Of three sites it is on the one that is lowest at a charge of +2, by 0.23 and 0.24 eV in PBEsol. Its other charges were started only there, and on another site its levels may differ. Of the four sites that S has, only three were calculated.", "VASP then ran HSE06 on four of the defect's structures and on the perfect cell, with the atoms held. Those are the states that were stable in r²SCAN or might become so, and the hybrid hasn't tested any other charge. The valence-band top is the perfect cell's highest level, moved by r²SCAN's step from its k-point to the true top, and the gap of 1.3 eV is HSE06's by our DFT code.", "As the Fermi level rises through the gap, the defect's charge seems to go from +2 to 0. (+2/0) lies 0.91 eV above the valence-band top and 0.38 eV below the conduction-band bottom. It takes more than one electron at once (negative U), and there the charge +1 lies 0.27 eV higher. No negative state was found to be stable in the gap.", "Counting from the valence-band top, the study from r²SCAN's energies, in the same gap, has (+2/0) at 0.84 eV.", "At a charge of +2, its 3 nearest In (at first 2.57 Å away) move about 0.35 Å outwards. At a charge of 0, one In atom nearby moves 1.2 Å towards the site, and then has 4 S at 2.70 to 3.17 Å.", "No run was made at a negative charge, since the search stops where PBEsol shows no level of the defect's own for more electrons, so such a state isn't ruled out.", "The study in r²SCAN has these doubts, which the hybrid hasn't tested. A separate search, for the crystal's doping limits, found this defect lower, with a formation energy at the valence-band top of 3.52 eV at a charge of −2, though perhaps on another site. So a stable charge or a level may be missing or wrong here.", "The remaining notes are on the crystal's structure and ground state.", "At its size, the gap in r²SCAN is typically 20 to 40% too narrow, by our tests, and can be under half the real one."]}, "run_times": {"this_property": ["Our DFT code, r²SCAN single point (28 atoms, 20 k-points): 21 s on 4 vCPUs (AMD EPYC).", "Our DFT code, HSE06 single point (28 atoms, 24 k-points): 3.4 min on 32 vCPUs (AMD EPYC).", "Our DFT code, r²SCAN single point with band energies (28 atoms, 32 k-points, bands at 4 k-points): 24 s on 4 vCPUs (AMD EPYC).", "Our DFT code, r²SCAN DFPT Γ-point phonons, permittivity and Born charges with their ground state (28 atoms, 40 k-points, 176-point k-mesh for the density and further k-points of its own for the field's response): 5.3 min on 16 vCPUs (AMD EPYC).", "pydefect, finite-size charge corrections, 18 runs: 2 to 6 s each on 4 vCPUs, summing to 50 s.", "Its runs, timed or not, include those on the perfect crystal, and the semilocal search for the defect's structures."]}}